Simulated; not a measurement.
{"formula": "KTl2InBr6", "space_group": "R-3", "property": "electric field gradients and quadrupole couplings", "method": {"name": "r²SCAN+rVV10", "program": "dft", "known_error": "In our tests on 74 crystals, 83 quadrupole couplings of various elements lay typically 10% from the measured ones, and within 25% four times in five, though small ones can be far off."}, "notes": ["The gradients are for atoms at rest. Vzz is the tensor's principal value of largest size. A coupling is the size of eQVzz/h, for the isotope's tabulated quadrupole moment Q (Stone, IAEA, INDC(NDS)-0833, 2021).", "Spin–orbit coupling is left out, which can move the gradients at and beside Tl and In. In our tests it moved some heavy elements' by next to nothing, and Bi's in Bi₂Se₃ by over half.", "We haven't compared a gradient at Tl with measurement, so the known error doesn't cover it.", "The remaining notes are on the crystal's structure and ground state.", "Without spin–orbit coupling, the gap in r²SCAN+rVV10 of a halide of Tl or Pb is typically about 10% too narrow."], "structure": {"cell": {"a": 8.258, "c": 17.647}, "sites": [["K", "3a", 0, 0, 0], ["Tl", "6c", 0, 0, 0.2664], ["In", "3b", 0, 0, 0.5], ["Br", "18f", 0.0435, 0.284, 0.5877]], "relaxed_in": "r²SCAN+rVV10", "starting_structure": "a calculated one from the Alexandria database"}, "values": {"sites": {"K": {"Vzz_1e21_V_per_m2": 1.25, "asymmetry": 0.0, "isotope": "39K", "quadrupole_coupling_size_MHz": 1.82, "highest_NQR_line_MHz": 0.912}, "Tl": {"Vzz_1e21_V_per_m2": 3.45, "asymmetry": 0.0}, "In": {"Vzz_1e21_V_per_m2": 0.129, "asymmetry": 0.0, "isotope": "115In", "quadrupole_coupling_size_MHz": 2.42, "highest_NQR_line_MHz": 0.403}, "Br": {"Vzz_1e21_V_per_m2": 22.2, "asymmetry": 0.17, "Vzz_axis": "towards a neighbouring In", "isotope": "79Br", "quadrupole_coupling_size_MHz": 166, "highest_NQR_line_MHz": 83.4}}}, "ground_state": {"method": "r²SCAN+rVV10", "program": "dft", "energy_above_hull_meV_per_atom": 32, "magnetic_order": "none"}, "notes_on_the_results": {"notes": ["By Löwdin's projections, Br's p orbital along the axis of Vzz holds 1.68 electrons, and the two across it 1.88 each on average. These counts move charge from anions to cations, so they compare only between sites with like neighbours, and to about 0.03 electron. In our tests such counts followed large changes of a gradient, but not always those of about 10%.", "The remaining notes are on the crystal's structure and ground state.", "The crystal's relaxation began in space group R3 with 10 atoms in the primitive cell, and ended within 0.03 Å of the higher symmetry of space group R-3."]}, "run_times": {"this_property": ["r²SCAN+rVV10 single point with electric field gradients (10 atoms, 5×5×5 k-mesh): 40 s on 4 vCPUs (Intel Xeon).", "r²SCAN+rVV10 single point (10 atoms, 5×5×5 k-mesh): 44 s on 4 vCPUs (Intel Xeon).", "Together these used 5.6 vCPU-minutes."]}}